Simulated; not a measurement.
{"material": "amorphous Al₅₃Ba₂₂Hf₁₃Sr₁₂ oxide", "nominal_atomic_percent": {"Al": 22.13, "Ba": 9.19, "Hf": 5.43, "O": 58.25, "Sr": 5.01}, "how_its_cells_were_made": "The learned potential PET-MAD-S 1.6 cooled 6 melts of about 99 atoms (starting temperature 3700 to 4200 K) at 82 to 92 K/ps, with its pressure corrected to DFT's, to 45% of their starting temperature, and then to 300 K in a few ps. VASP, in r²SCAN+rVV10 without spin, then relaxed each glass's atoms and volume at 0 K. Springs kept the hot anions from pairing. So fast a quench leaves more disorder than a real glass has, and the composition may really crystallise or unmix.", "cell": "Number 3 of 6. One cell's values scatter about the glass's.", "atoms_in_the_cell": {"Al": 22, "Ba": 9, "Hf": 5, "O": 57, "Sr": 5}, "structure": {"method": "A learned potential's quench, last relaxed in r²SCAN+rVV10 by our DFT code.", "cubic_cell_side_angstrom": 11.25, "positions_angstrom": {"Al": [[11.23, 11.14, 7.41], [10.67, 3.54, 10.87], [6.86, 2.14, 4.71], [5.33, 8.63, 11.02], [0.51, 8.44, 8.12], [5.56, 10.88, 3.45], [9.01, 7.17, 7.82], [7.11, 9.06, 6.57], [0.89, 3.14, 2.26], [5.42, 10.65, 8.7], [0.91, 5.82, 0.83], [3.28, 1.57, 2.97], [2.23, 7.74, 5.72], [3.02, 4.15, 7.9], [5.86, 3.54, 2.39], [0.58, 10.2, 4.55], [6.3, 6.59, 2.23], [5.14, 7.8, 4.9], [9.75, 8.82, 5.68], [1.46, 1.79, 9.18], [4.84, 2.64, 8.71], [2.88, 6.96, 9.96]], "Ba": [[2.84, 8.73, 2.39], [7.78, 5.2, 5.57], [8.98, 10.27, 9.73], [9.01, 6.54, 10.94], [3.73, 11.17, 6.16], [5.57, 6.34, 8.08], [5.23, 0.83, 0.23], [11.06, 6.12, 4.15], [3.51, 4.81, 4.35]], "Hf": [[9.27, 1.52, 5.94], [2.27, 10.06, 10.13], [8.29, 0.92, 1.75], [1.01, 2.44, 5.62], [0.61, 0.17, 1.3]], "O": [[1.96, 8.23, 9.23], [1.98, 9.47, 5.34], [0.24, 5.09, 10.63], [0.01, 2.73, 9.45], [5.09, 6.75, 3.5], [2.35, 6.7, 0.35], [1.87, 1.75, 1.93], [1.07, 7.21, 6.92], [6.2, 9.85, 10.06], [5.7, 0.9, 4.61], [10.86, 9.48, 6.82], [10.76, 2.7, 1.22], [4.12, 0.1, 2.57], [6.58, 7.51, 5.87], [3.0, 2.7, 8.99], [9.49, 7.13, 6.11], [9.0, 4.07, 10.96], [8.48, 1.64, 3.96], [5.15, 9.4, 4.25], [1.73, 4.58, 1.8], [0.41, 3.39, 3.92], [3.91, 7.32, 6.06], [8.27, 9.71, 5.41], [1.18, 10.78, 3.05], [7.94, 8.52, 8.03], [3.67, 10.73, 8.84], [4.62, 7.26, 10.13], [11.19, 0.47, 5.43], [7.11, 2.55, 1.76], [7.97, 0.92, 11.07], [10.36, 3.09, 6.23], [2.71, 1.95, 4.62], [5.88, 5.05, 1.52], [6.37, 7.93, 1.04], [2.02, 6.88, 4.19], [1.26, 1.19, 7.48], [10.6, 8.96, 4.16], [5.53, 3.4, 10.09], [9.9, 10.99, 1.55], [6.95, 10.84, 2.32], [7.94, 6.45, 2.9], [4.67, 3.85, 7.38], [5.79, 9.99, 7.15], [1.12, 9.71, 0.55], [4.26, 2.9, 2.26], [9.59, 0.58, 7.69], [10.69, 6.32, 1.65], [6.31, 3.7, 4.08], [1.83, 4.01, 6.63], [8.33, 5.62, 8.21], [5.74, 1.15, 8.64], [10.39, 7.51, 8.87], [0.51, 10.2, 8.87], [7.56, 2.47, 6.32], [2.85, 5.49, 8.97], [3.86, 9.56, 0.14], [1.64, 0.75, 10.61]], "Sr": [[8.45, 8.91, 2.89], [3.83, 4.51, 0.22], [0.1, 5.15, 8.14], [7.83, 2.76, 9.33], [8.84, 4.26, 2.12]]}}, "density": {"method": "The volume that VASP's r²SCAN+rVV10 gave after the learned potential's quench.", "known_error": "It was 4% from the measured density (root mean square) in 45 oxide glasses and dense films.", "g_per_cm3": 4.75}, "thermal_conductivity": {"method": "Calculated by the harmonic theory of Allen and Feldman, in r²SCAN+rVV10 without spin, by our plane-wave PAW DFT code. That relaxed the cell's atoms again at its volume, to 0.003 eV/Å, and found its force constants by perturbation theory, at 500 eV and Γ. They were interpolated to 4×4×4 wavevectors, with the long-ranged forces of the Born charges. A mode's diffusivity sums its couplings to the others by the heat flux, and we gave that sum's delta function a Gaussian's standard deviation of 1.2 meV, which is four spacings of the lower half of the modes. The modes have Bose–Einstein statistics, and the structure is frozen at every temperature. Anharmonicity, the long free paths of sound waves, any electrons' heat and a film's interfaces are left out.", "known_error": "It usually reads low, and it failed its check on films. For about 55 bulk oxide glasses at room temperature, it gave a median 0.8 of the measured value, and 0.65 to 1.1 for eight in ten. About a quarter of those were measured as diffusivities, which we multiplied by our own heat capacities. For 19 oxide and nitride films the median was 0.8 too, but that range was 0.5 to 1.6, and it predicted the changes between one laboratory's films no better than assuming none. In–Zn and In–Ga–Zn oxides read 0.45 to 0.75, and no oxide of Hf or Zr could be checked. Other temperatures are nearly unchecked, and the cold values can be much lower still, as Si₃N₄'s was at 100 K.", "at_300_k_w_per_m_k": 0.64, "along_x_y_and_z_at_300_k_w_per_m_k": [0.673, 0.65, 0.597], "by_temperature_w_per_m_k": {"100 K": 0.341, "150 K": 0.455, "200 K": 0.537, "250 K": 0.596, "300 K": 0.64, "400 K": 0.697, "500 K": 0.729, "600 K": 0.749}}, "dielectric_response": {"method": "Perturbation theory in r²SCAN+rVV10 by our DFT code, on a shifted 2×2×2 mesh, with the ions' part from the harmonic modes at Γ. One soft mode can dominate that part in a cell.", "known_error": "These weren't themselves checked against measurements. In 356 oxide cells both constants were a median 2% above those of a method in VASP, whose static constant erred by about 25% against measured oxides. That one was 1.6 to 1.8 times too high for five of nine films with much La or Zr, and only 0.4 to 0.6 of the four highest measured constants, those of Nb₂O₅, SrTa₂O₆, LaLuO₃ and a bismuth borate.", "electronic_dielectric_constant": 3.12, "static_dielectric_constant": 13.4, "mean_born_charges_e": {"Al": 2.57, "Ba": 2.66, "Hf": 4.36, "O": -2.01, "Sr": 2.48}}, "run_times": ["r²SCAN+rVV10 relaxation, perturbation theory with a field and Allen–Feldman sums in our DFT code (98 atoms): 538 s on 16 vCPUs (AMD EPYC)."]}